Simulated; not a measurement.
{"defect": "a dangling bond on Si, backed by two N and one O", "passivant": "Sb in place of the Si", "place": "4.1 Å into the amorphous Si₄O₅N₂ from interface 1, Si(001) under Si₄O₅N₂", "stack": "Si₄O₅N₂ on Si(001)", "series": ["one dangling bond's passivants (at H148, a dangling bond on Si, backed by two N and one O) in a stack of Si₄O₅N₂ on Si(001), by the passivant", "Sb in place of the Si on the dangling bonds in a stack of Si₄O₅N₂ on Si(001)"], "model": "The clean cell has 236 atoms and is 11.5 × 11.5 Å in the plane. It repeats 18 Å of Si and 11 Å of amorphous Si₄O₅N₂, with no vacuum. In the plane the Si has r²SCAN's lattice constant (a = 5.444 Å). The film is one small, fully bonded network of about 2.4 g/cm³, which stands in for the glass. The channel's atoms with one, two and three bonds to O or N number 4, 4 and 1 at interface 1, and 4, 5 and 3 at interface 2. The cell is one of 48 networks that were annealed by switching bonds under a model of springs, with six H atoms on chosen sorts of site. The learned potential PET-MAD relaxed the lowest, and r²SCAN chose among eight for a low energy, a clean gap, a small field in the channel and a usual density. The cell was aged until 47 anneals and pushes with PET-MAD proposed nothing that r²SCAN put 0.01 eV lower. r²SCAN then relaxed its atoms and its period. A real interface has many local structures, and this is only one.", "method": "Plane-wave PAW DFT in our DFT code, with waves that fade out about a cutoff of 510 eV and end at 561, the one k-point (¼, ¼, ¼) and 0.01 eV of Gaussian smearing. The meta-GGA r²SCAN and the screened hybrid HSE06 each relaxed all the atoms, at a fixed lattice. The learned potential PET-MAD, which knows no charge, relaxed 10 starts of the bare defect and 14 with the passivant, and proposed their forms. Rough neutral single points, and then the relaxed states' orbitals, suggested which charges could be stable with the Fermi level between about -1.6 and 2.7 eV on HSE06's scale below. No charge past ±4 was tried, nor past ±2 in a cell that differs from the clean one only by an O atom or an added H. r²SCAN relaxed the likeliest forms, and any that were built by rule, with the charge +1, 0 or −1 when bare and +2, 0, −1, −2 or −3 with the passivant. HSE06 relaxed the lowest of them, and further starts. Each charge's lowest state was then solved again with a free spin and a search for lower electronic states. A charge counts only if it stays at the defect, and its periodic images are removed by this study's own solution of Komsa and Pasquarello's model for layered dielectrics. The single points are only of the charges that HSE06 holds. So small a cell can't show a shallow level. A layer's band edges are calculated apart, in the same functional on a k-mesh, and lined up by the potential at its inner atoms. They are the bulk material's, and lack a thin layer's confinement, though a monolayer's are those of the lone sheet. A crystal's have r²SCAN's shift from spin–orbit coupling, which nothing else has, and a glass's lie in the tails of its bands. No energy has vibrations or temperature.", "known_errors": "Against 10 measured activation energies of H₂'s reaction with dangling bonds and of the H's loss, with zero-point terms, HSE06 was 0.35 eV off on average (16% of their size). That missed our marks, but beat predicting no change between like cases. The others' mean misses were: HISS 0.36 eV (17%), r²SCAN 0.39 eV (18%). At the Si and Ge of a channel, its barriers counted from H₂ in the gas were on average 0.33 eV too low (21%), and its energies to free an H atom 0.48 eV too high (18%). Some of the measured barriers count from H₂ dissolved in the oxide, which could move that first error by 0.1 eV (6%) either way. Those are all in Si, SiGe, SiC or SiO₂, and no other material's, passivant's or step's energy was checked. r²SCAN's anharmonic X–H stretches were on average 2.6% from 12 measured ones, some of them on free surfaces. That failed our check, as it did no better between like cases than predicting no change. Against 10 measured levels of dangling bonds at Si and SiC under SiO₂, HSE06 was 0.58 eV off on average (28% of the gap). That failed our check, as it did no better between like cases than predicting no change. On Si its +1/0 levels were on average 0.31 eV too low (28%), and its 0/−1 levels 0.13 eV too high (12%). On SiC those of a C adatom over a second-layer C, which may not be the measured centre, were 2.01 eV too high (62%). Against 46 measured levels of main-group defects in bulk crystals, placed in the middle of such stacks' channels, HSE06 gave a value for 43, and was 0.13 eV off on average (7% of the gap). That missed our marks, but beat predicting no change between like cases. Against 24 measured levels of transition metals placed likewise, HSE06 was 0.18 eV off on average (13% of the gap). That passed our check. Against 9 measured levels in insulators, which are less surely assigned, HSE06 gave a value for 7, and was 0.54 eV off on average (8% of the insulator's calculated gap), mostly too low. That missed our marks, but beat predicting no change between like cases. Against 36 measured valence offsets at insulators, HSE06 was 0.73 eV off on average (36% of their size), mostly too low. That missed our marks, but beat predicting no change between like cases. HSE06's isotropic hyperfine couplings were a median of 22% from 9 measured ones. That missed our marks, but beat predicting no change between like cases. A 4×4 k-mesh moved r²SCAN's formation energies of seven defects by up to 0.03 eV (about 1%) in a stack on Si that is 12 Å wide, and a Si vacancy's by 0.18 eV (about 5%) in one of 11 Å. The search for forms had one round unless the method says two, and it can miss a lower one, above all in a glass. After one round, a harder search put some charge over 0.1 eV lower in r²SCAN in 18 of 70 random defects, by 0.55 eV on average (19% of those formation energies) and up to 1.3. After two, a third round did so in 8 of 50 others, by 0.47 eV on average (23% of those formation energies) and up to 1.0. A state with fewer than two unpaired electrons had our DFT code's light search for lower electronic states, and its standard one lowered none of 180 such states. In 139 defects, VASP's r²SCAN levels on the same structures differed by 0.02 eV on average (0.8% of the first layer's HSE06 gap). In 73 cases drawn at random, a wider search from another seed found a passivated form over 0.1 eV lower in r²SCAN for 21, by up to 3.44 eV (74% of its binding energy). In 69 cases, VASP's r²SCAN binding energy on the same structures differed by 0.03 eV on average (0.5%).", "notes": ["At a level outside the gap of Si, one of the two charges would in time give its carrier to those bands. It stays at the defect here, since this thin cell's gap is wider or its own atoms hold it.", "Bare: The defect may have further levels in its own layer's wider gap, since a charge whose orbital lies in the bands of Si can't be kept on it here.", "With the passivant: In HSE06 these atoms have left their sites in the clean stack, by up to 1.6 Å: in charge −1, Sb237. The energies and levels of such a charge include that rearrangement.", "With the passivant: The defect may have further levels in its own layer's wider gap, since a charge whose orbital lies in the bands of Si can't be kept on it here."], "conventions": "Edges, levels and orbitals count from each functional's own valence edge of Si, where that layer comes nearest to the bare defect. A built-in field makes that edge vary with depth, which moves any energy that changes the charge. A binding energy is what it takes to remove the passivant, and a reaction energy is negative where passivation gives energy off. A solid element has its r²SCAN structure, a dense k-mesh, and no spin unless it's Cr, Mn, Fe, Co or Ni. An energy at an edge or at mid-gap has the Fermi level there in Si, and each defect in its lowest held charge. Atoms keep their numbers in the clean stack, added ones follow those, and z runs across the layers. Each near atom is at its periodic image nearest the defect, so a bond may cross the cell's edge. An IAO charge is an atom's charge in our DFT code's intrinsic atomic orbitals.", "band_edges_eV": {"HSE06": {"Si": {"valence": 0.0, "conduction": 1.13}, "amorphous Si₄O₅N₂": {"valence": -2.36, "conduction": 3.64}}, "HISS": {"Si": {"valence": 0.0, "conduction": 1.41}, "amorphous Si₄O₅N₂": {"valence": -2.69, "conduction": 4.17}}, "TASK": {"Si": {"valence": 0.0, "conduction": 1.0}, "amorphous Si₄O₅N₂": {"valence": -2.26, "conduction": 4.36}}, "r²SCAN": {"Si": {"valence": 0.0, "conduction": 0.76}, "amorphous Si₄O₅N₂": {"valence": -1.97, "conduction": 3.07}}, "G₀W₀ from HSE06, in the bulk crystal, on HSE06's scale, with no like correction to the defect's levels": {"known_error": "G₀W₀'s edges aren't shown to be better than the hybrids'. It has no vertex terms or vibrations, its gap of Si is 1.41 eV, or 26% over the 1.12 measured at room temperature, and a start from r²SCAN made seven crystals' gaps 6 to 15% narrower.", "Si": {"valence": -0.55, "conduction": 0.86}}}, "reaction_energy_at_mid-gap_eV": {"exchanging atoms with rhombohedral Sb and Si": {"HSE06": 2.48, "HISS": 2.66, "r²SCAN": 2.52}}, "effect on the gap of Si": {"bare, it is neutral across the gap; with the passivant, it is neutral across the gap": ["HSE06", "TASK", "r²SCAN"], "bare, it has a deep level in the gap; with the passivant, it is neutral across the gap": ["HISS"]}, "lowest_held_charges_as_the_Fermi_level_rises_through_that_gap": {"bare": {"HSE06": ["0"], "HISS": ["+1", "0"], "TASK": ["0"], "r²SCAN": ["0"]}, "passivated": {"HSE06": ["0"], "HISS": ["0"], "TASK": ["0"], "r²SCAN": ["0"]}}, "charge_transition_levels_eV": {"bare": {"+1/0": {"HSE06": -0.12, "HISS": 0.05, "TASK": -0.55, "r²SCAN": -0.46}, "0/−1": {"HSE06": 1.31, "HISS": 1.68, "TASK": 1.19, "r²SCAN": 1.07}}, "passivated": {"0/−1": {"HSE06": 1.49, "HISS": 1.61, "TASK": 1.27, "r²SCAN": 1.07}}}, "agreement_of_the_functionals": {"all_give_the_reaction_with_the_elements_one_sign": true}, "bare_at_mid-gap_in_HSE06": [{"charge": "0", "net_spin_moment_mu_B": 1, "atoms": [{"atom": "Si147", "bonds_angstrom": {"O186": 1.632, "N140": 1.735, "N132": 1.782}, "bond_angles_degrees": [88.8, 110.2, 124.1], "iao_charge": 1.22, "iao_charge_in_the_clean_stack": 1.41}], "largest_move_of_a_host_atom_angstrom": {"within 5 Å": 1.08, "beyond": 0.09}, "hirshfeld_spins": {"Si147": 0.67}, "hyperfine_couplings_MHz": [{"atom": "Si147", "isotope": "Si-29", "isotropic": -1045.5, "principal_values": [-1158.6, -990.1, -987.8]}, {"atom": "O186", "isotope": "O-17", "isotropic": -111.1, "principal_values": [-132.0, -101.5, -99.6]}, {"atom": "N132", "isotope": "N-14", "isotropic": 31.8, "principal_values": [27.7, 28.0, 39.7]}, {"atom": "Si183", "isotope": "Si-29", "isotropic": -28.6, "principal_values": [-32.6, -26.6, -26.6]}], "localised_orbitals": [{"eV": -0.97, "spin": "up", "filling": 1.0, "share_on_the_near_atoms": 0.84, "largest_shares": {"Si147": 0.5, "N132": 0.1, "N140": 0.08, "O186": 0.08}}, {"eV": 2.08, "spin": "down", "filling": 0.0, "share_on_the_near_atoms": 0.43, "largest_shares": {"Si147": 0.26}}], "included_correction_for_periodic_images_eV": 0.0}], "passivated_in_HSE06": [{"charge": "0", "net_spin_moment_mu_B": 0, "atoms": [{"atom": "Sb237", "bonds_angstrom": {"O186": 1.978, "N140": 2.035, "N132": 2.203}, "bond_angles_degrees": [73.0, 100.2, 120.7], "iao_charge": 1.37}], "new_bonds_angstrom": {"N132–Sb237": 2.2, "N140–Sb237": 2.04, "O186–Sb237": 1.98}, "largest_move_of_a_host_atom_angstrom": {"within 5 Å": 0.26, "beyond": 0.12}, "included_correction_for_periodic_images_eV": 0.0, "near_atoms_angstrom": {"Sb237": [0.0, 0.0, 0.0], "O186": [0.49, 0.72, 1.77], "N140": [1.84, -0.1, -0.87], "N132": [-0.06, 1.31, -1.77], "Si163": [1.02, 0.11, -2.41], "N139": [0.03, -1.35, -2.47], "O209": [-1.02, -1.36, 2.32], "Si183": [0.06, -0.29, 2.97], "Si180": [-1.64, 1.79, -2.19], "N134": [-2.5, 0.21, -2.18], "Si118": [-1.69, -1.32, -2.78], "Si167": [3.51, -0.11, -0.9], "Si155": [-2.52, -1.99, 2.08], "O215": [1.88, -3.11, -1.28], "O198": [1.35, -1.14, 3.45], "O212": [-2.94, -2.5, 0.57], "O191": [-2.21, 3.02, -1.19]}}, {"charge": "−1", "net_spin_moment_mu_B": 1, "atoms": [{"atom": "Sb237", "bonds_angstrom": {"N140": 2.02, "O186": 2.028}, "bond_angles_degrees": [96.5], "iao_charge": 0.91}], "new_bonds_angstrom": {"N140–Sb237": 2.02, "O186–Sb237": 2.03}, "largest_move_of_a_host_atom_angstrom": {"within 5 Å": 0.91, "beyond": 0.62}, "hirshfeld_spins": {"Sb237": 0.71}, "hyperfine_couplings_MHz": [{"atom": "Sb237", "isotope": "Sb-121", "isotropic": -208.2, "principal_values": [-792.4, -756.6, 924.4]}, {"atom": "Si163", "isotope": "Si-29", "isotropic": -30.5, "principal_values": [-34.1, -28.9, -28.4]}, {"atom": "O186", "isotope": "O-17", "isotropic": -6.6, "principal_values": [-26.2, 2.5, 3.9]}, {"atom": "Si167", "isotope": "Si-29", "isotropic": -21.8, "principal_values": [-24.3, -20.8, -20.3]}], "localised_orbitals": [{"eV": 0.5, "spin": "up", "filling": 1.0, "share_on_the_near_atoms": 0.94, "largest_shares": {"Sb237": 0.61}}], "included_correction_for_periodic_images_eV": 0.1}], "higher_forms_with_the_passivant": {"charge 0": {"r²SCAN": [{"eV_higher": 0.71, "net_spin_moment_mu_B": 0, "new_bonds_angstrom": {"N139–Sb237": 2.49, "N140–Sb237": 1.99, "O186–Sb237": 1.99}}]}}, "charges_tried_and_not_held_with_the_passivant": {"HSE06": {"−2": "an electron lay in the stack's own empty states, wholly or in part", "−3": "an electron lay in the stack's own empty states, wholly or in part"}, "r²SCAN": {"+2": "a hole lay in the stack's own filled states, wholly or in part", "−2": "an electron lay in the stack's own empty states, wholly or in part", "−3": "an electron lay in the stack's own empty states, wholly or in part"}}, "run_times": ["r²SCAN relaxation in our DFT code, 8 runs (235 to 236 atoms): 60 to 185 s each on 16 vCPUs (AMD EPYC).", "search of the defect's forms with the learned potential PET-MAD, 2 runs (235 atoms): 144 to 269 s each on 16 vCPUs (AMD EPYC, Intel Xeon).", "r²SCAN single point with a search for lower states in our DFT code, 4 runs (235 to 236 atoms): 84 to 131 s each on 16 vCPUs (AMD EPYC).", "r²SCAN rough single points on the proposed forms in our DFT code, 3 runs (235 atoms): 69 to 110 s each on 16 vCPUs (AMD EPYC, Intel Xeon).", "HSE06 relaxation in our DFT code (236 atoms): 245 s on 16 vCPUs (AMD EPYC).", "HSE06 single point with a search for lower states in our DFT code, 4 runs (235 to 236 atoms): 29 to 38 s each on one H200.", "HSE06 relaxation in our DFT code, 3 runs (235 atoms): 14 to 23 s each on one H200.", "HISS single point with a search for lower states in our DFT code, 4 runs (235 to 236 atoms): 46 to 55 s each on one H200.", "TASK single point with a search for lower states in our DFT code, 4 runs (235 to 236 atoms): 90 to 179 s each on 16 vCPUs (AMD EPYC).", "r²SCAN relaxation in our DFT code, 9 runs (235 to 236 atoms): 13 to 27 s each on one H100.", "r²SCAN single point with a search for lower states in our DFT code, 3 runs (235 atoms): 13 to 23 s each on one H100.", "HSE06 relaxation in our DFT code, 4 runs (235 atoms): 17 to 33 s each on one H100.", "HSE06 single point with a search for lower states in our DFT code, 3 runs (235 atoms): 36 to 38 s each on one H100.", "HISS single point with a search for lower states in our DFT code, 2 runs (235 atoms): 54 to 69 s each on one H100.", "TASK single point with a search for lower states in our DFT code, 2 runs (235 atoms): 13 to 15 s each on one H100."]}